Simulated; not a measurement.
{"formula": "BaCaMgAs2", "space_group": "Cmc2_1", "property": "spontaneous polarisation and its reversal", "method": {"name": "r²SCAN+rVV10, by the Berry phase along a path from a relaxed non-polar structure, at 0 K", "program": "The DFT code, with our own scripts for that structure, the path, the branch and the barrier", "known_error": "In our tests on 22 ferroelectric phases, the polarisation at 0 K was typically 28% from the one measured at finite temperature and usually too high, by half or more in all five with barriers under 5 meV per atom. At worst it was 6.6 times the measured one in SrBi₂Ta₂O₉ and 3.5 times in Sn₂P₂S₆, or 1.9 and 2.3 times other published values, which we took up only after seeing those misses. No measurement tests the barrier or the field."}, "notes": ["The polarisation is the change from the reference, a non-polar structure halfway to the reversed crystal, on the one branch that the Berry phase follows over 6 points of a path from there to the crystal, which are interpolated and not relaxed. It is the charge that this route carries, and one that moves other atoms, or turns whole molecules, can give another size or the opposite sign.", "The reference was relaxed with its symmetry held, and is given with its own axes, origin and order of sites.", "The shifts of the crystal's sites run from the reference to the crystal, and are measured from the mean of the As atoms.", "The reference is the top of the path. Another route could be easier.", "The ideal field comes from the path's steepest slope of the energy against the polarisation, with the whole crystal turning over at once. Real crystals switch at far lower fields, by moving the walls between domains, if they don't break down first.", "The search went on to far references, which take a large shear, or a shift of over 1.2 Å for some atom or 0.56 Å as a root mean square."], "caution": "The crystal's structure or ground state is in some doubt; see the notes after the results.", "structure": {"cell": {"a": 4.451, "b": 17.702, "c": 7.095}, "sites": [["Ba", "4a", 0, 0.1983, 0], ["Ca", "4a", 0, 0.0257, 0.2939], ["Mg", "4a", 0, 0.4071, 0.127], ["As", "4a", 0, 0.1631, 0.5312], ["As", "4a", 0, 0.4455, 0.5034]], "relaxed_in": "r²SCAN+rVV10", "starting_structure": "a calculated one from the Open Quantum Materials Database"}, "values": {"spontaneous_polarisation_μC_per_cm2": 18.8, "switching_barrier_upper_bound_meV_per_atom": 47.8, "polar_well_depth_upper_bound_meV_per_atom": 47.8, "ideal_switching_field_upper_bound_MV_per_cm": 23.6, "its_components_along_the_axes_μC_per_cm2": {"c": 18.8}, "quanta_between_branches_μC_per_cm2": {"c": 40.7}, "shifts_along_the_polarisation_Å": {"Ba": -0.12, "Ca": 0.19, "Mg": 0.78, "As1": 0.1, "As2": -0.1}, "reference_band_gap_eV": 0.25, "reference_energy_above_the_crystal_meV_per_atom": 47.8, "reference_structure": {"space_group": "Cmcm", "cell": {"a": 4.543, "b": 17.631, "c": 6.947}, "sites": [["Ba", "4c", 0, 0.1954, 0.25], ["Ca", "4a", 0, 0, 0], ["Mg", "4c", 0, 0.4063, 0.25], ["As", "4c", 0, 0.5572, 0.25], ["As", "4c", 0, 0.8389, 0.25]]}}, "ground_state": {"method": "r²SCAN+rVV10", "program": "dft", "energy_above_hull_meV_per_atom": 0, "magnetic_order": "none"}, "notes_on_the_results": {"notes": ["The path has a gap at every point that was calculated.", "A far one, in space group Cmcm, lies 623 meV per atom above the crystal. It gives no polarisation, since it has no gap, or one under 0.15 eV, in r²SCAN+rVV10 (whose gaps are usually too narrow).", "The remaining notes are on the crystal's structure and ground state.", "At its size, the gap in r²SCAN+rVV10 is typically 20 to 40% too narrow, by our tests, and can be under half the real one."]}, "run_times": {"this_property": ["r²SCAN+rVV10 relaxation, 4 runs (10 atoms): from 12 s (80 k-points, 6 steps) to 22 s (189 k-points, 8 steps) on 16 vCPUs (AMD EPYC), summing to 75 s.", "r²SCAN+rVV10 single point (10 atoms, 162 k-points): 17 s on 4 vCPUs (AMD EPYC).", "r²SCAN+rVV10 single point (10 atoms, 336 k-points): 15 s on 16 vCPUs (AMD EPYC).", "r²SCAN+rVV10 single point with band energies (10 atoms, 120 k-points, bands at 84 k-points): 16 s on 16 vCPUs (AMD EPYC).", "r²SCAN+rVV10 single point with band energies (10 atoms, 120 k-points, bands at 8 k-points): 14 s on 4 vCPUs (AMD EPYC).", "r²SCAN+rVV10 single point with Berry-phase polarisation, 6 runs (10 atoms, 245 k-points): 39 to 54 s each on 16 vCPUs (AMD EPYC), summing to 4.7 min.", "Together these used 1.8 vCPU-hours."]}}